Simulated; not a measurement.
{"title": "A matched pair for the selective deposition of Mo: Mo(NMe₂)₄, with no inhibitor, on TiN(100) and on SiO₂", "precursor": "Mo(NMe₂)₄ [tetrakis(dimethylamido)molybdenum]", "co-reactant": "H₂ [hydrogen]", "series": ["Selective deposition: Mo(NMe₂)₄ [tetrakis(dimethylamido)molybdenum], with no inhibitor, on two surfaces. The first is each member in turn, and the second is amorphous SiO₂ with 4.1 OH per nm²", "Selective deposition: each precursor, with no inhibitor, on two surfaces. The first is bare TiN(100), and the second is amorphous SiO₂ with 4.1 OH per nm²"], "method": "Plane-wave PAW DFT, on periodic slabs. Learned potentials quenched any glass and proposed the poses and paths, and r²SCAN+rVV10 refined the lowest, so it gives the structures, bond lengths and charges. The other functionals' energies are single points on those structures, with hybrids only where the slab has a gap. A lower pose or path may exist, and only a few sorts of first reaction were searched.", "known_errors": "Such calculations failed our test of whether they predict a measured selectivity. A kinetic rule, which we fixed beforehand, turned their energies into a call of growth on one surface, on the other, or with no selectivity. It was right for 22 of 50 published cases (44%), where always saying “no selectivity” is right for 25. Of the 25 selective cases it got 6 and had 3 backwards, and it called 9 of the other 25 selective. Where all the functionals agreed it was right for 19 of 38. On 24 further cases it got 11, as does that same guess. This tests the slabs, the energies and that rule together, and says nothing of any one energy's accuracy. The simpler comparisons of rates that are given here weren't tested themselves, and neither they nor the methods' agreement should be read as a forecast of whether or where a film grows. Each surface is one small, ideal patch, which is taken to stay as it is. A rate is that of the most reactive site that was found, however scarce, so a face with few such sites can seem as reactive as one with many. Steps, grain boundaries, dirt, later reactions, the precursor's decomposition in the gas and the growth of nuclei are left out, so a ratio of first steps' rates isn't a film's selectivity. This method's transition states missed our check against measurements: r²SCAN+rVV10 put 18 of 19, mostly of small molecules on silicon and metals, lower against the gas than experiments do, and was off by 0.38 eV on average (76% of their mean size, or 3.7 decades in a rate at 250 °C), and rev-vdW-DF2 by 0.30 eV (59%). A second check judged r²SCAN+rVV10's mean errors by pass marks that we fixed beforehand. Its measurements are mostly of small molecules, and its desorptions mostly of weakly bound ones, near 200 K. The 55 free-energy barriers to desorption from metals were 22% off, mostly too high, which passes, but is no better than guessing one value for all (rev-vdW-DF2 was 30% off, mostly too low, and misses). Without Au and Ag r²SCAN+rVV10's error is 32%, which would miss. The 31 on bare oxides and graphite were 18% off, which passes (rev-vdW-DF2 was 29% off, and misses). The 20 prefactors of desorption were 1.5 decades off, mostly too high, which only just passes, but is no better than guessing one value for all. The 16 free-energy barriers to a first reaction on metals were 26% off, mostly too low, which misses (rev-vdW-DF2 was 26% off, mostly too low, and misses). The 14 free-energy barriers to a layer's decomposition on metals were 51% off, mostly too high, which misses, and is no better than guessing one value for all (rev-vdW-DF2 was 50% off, and misses). The worst was four times too high, in a perfect layer that left its fragments no free site, and 3 more layers gave no value. The 10 chances that a precursor reacts at a collision were 4.2 decades off, too high in 8, which misses, and is no better than guessing one value for all (rev-vdW-DF2 was 4.0 decades off, too high in 8, and misses). About half of those references are our estimates from the dose that saturates a face, whereas the calculation is for its best site. The 12 chances that H₂ or CH₄ reacts at a collision with a metal were 1.6 decades off, too high in 12, which passes (rev-vdW-DF2 was 1.0 decades off, too high in 10, and passes). The 43 full layers' densities were 27% off, which misses. On metals the outcome was right for 42 of 43 molecules that react on heating, and 18 of 27 that leave whole, which misses. Another 5 of its slowest cases hadn't ended. No rate was checked for a precursor of Mo, Ru or Hf, on a native oxide, or for any precursor on a layer. The SiO₂ slab isn't in its lowest form. The values here count from the slab as it was prepared, unless they say otherwise.", "definitions": "Energies are electronic ones, in eV, with no zero-point term. A binding energy, a top and a reaction energy count from the surface and the molecule apart, and are negative where they lie lower. A reaction's top is its highest saddle, or what stands in for one, and its products may lie higher still. Its barrier is that top above the whole molecule's bound state, as it's given. No barrier was searched between that state and the gas or a path's start, so the desorption barrier is taken as the binding's size. A reaction's values are those of the site where its path was followed, and its product may lie lower at another. A table of the fastest reaction's rates takes each method's own fastest at each temperature. A star marks what is bound to the surface, and ·H a molecule or ligand that has taken up a hydrogen.", "rates": {"about": "Rates are by transition-state theory, from each named method's energies on r²SCAN+rVV10's structures, with a value for each temperature. The spread is the range of the methods' logarithms. rev-vdW-DF2 and optB88-vdW are close kin, so their agreement shows little. Gases are ideal, with their translation, rigid rotation, symmetry number and spin. Calculated vibrations are r²SCAN+rVV10's harmonic ones, of the whole molecule and of the surface's light atoms that it engages. A small imaginary one counts as real, and any under 50 cm⁻¹ is raised to that. Estimated vibrations come from a rule of ours, which turns a gas's rigid motions into soft vibrations and is fitted to calculated ones, so their prefactors are only typical ones. On 919 calculated states, most of them outside that fit, it misses the free energy's thermal part by 12% on average (about 13-fold in a rate at 280 °C), and by far more with bulky ligands, so it's shifted to match a like calculated state where there is one. Every site is taken to cover 0.2 nm², to match the calculated one, to ignore its neighbours and to trap each molecule that strikes it while it's empty. Desorption follows from that by detailed balance. “At once” marks a constant over kT/h, about 10¹³ s⁻¹, where this theory fails and no spread is given. A reaction's rate is how fast an unreacted site is converted for good, if that were its only reaction. A product can fall back until its by-product leaves, or until a further step uses it up, which is assumed to take a second. Only the time that a site spends unreacted is counted, so a rate can exceed that step's. A reaction with no barrier, whose product lies below the bound molecule, is taken straight from the gas, with no wait as that molecule, so its rate is an upper limit. An H atom that splits off an arriving molecule on a metal is assumed not to return. The rate includes the wait for a molecule, so it can't exceed the collisions, and methods that all reach that limit may still differ on the barrier. Tunnelling, other conformers and a weakly bound molecule's free gliding are left out, so the spread isn't the whole error. These are single steps on an ideal face, and not rates of growth.", "celsius": [150, 250, 350], "pressures_Pa": {"precursor": 10, "co-reactant": 100}}, "surfaces": {"TiN(100)": {"is": "bare TiN(100)", "work_function_eV": {"r²SCAN+rVV10": 2.79}}, "SiO₂": {"is": "amorphous SiO₂ with 4.1 OH per nm²", "note": "This is one patch of 1.5 nm² of one glass, whose sites differ from each other and from other patches'. It has strained small rings, and hollows about 5 Å deep.", "slab's_band_edges_from_the_vacuum_eV": {"r²SCAN+rVV10": {"highest_filled": -8.15, "lowest_empty": -1.93}, "HSE06-D3(BJ)": {"highest_filled": -9.09, "lowest_empty": -1.75}}}}, "precursor_on_the_clean_surfaces": {"TiN(100)": {"cell": "1.16 nm², 104 atoms before the gas, 3×3 k-points and 510 eV", "doubts": ["Some of these results are doubtful; see the notes after them."], "whole_molecule": {"held_by": "1 bond between its Mo and the face's N and 3 bonds between its N and the face's Ti", "shortest_distances_Å": {"its Mo to the face's N": 2.13, "its N to the face's Ti": 2.14}, "its_most_stretched_bond": "Mo–N, by 17%", "bader_charge_of_the_bound_molecule_e": -0.8, "binding_energy_eV": {"r²SCAN+rVV10": -3.27, "rev-vdW-DF2": -2.51, "optB88-vdW": -2.83, "spread": "0.76 eV (23%)"}, "vibrations": "calculated", "desorption": {"log10_prefactor_per_second_at_250_C": 22.4, "log10_rate_constant_per_second": {"r²SCAN+rVV10": [-15.4, -8.1, -3.3], "rev-vdW-DF2": [-6.3, -0.8, 2.9], "optB88-vdW": [-10.1, -3.9, 0.3], "spread": [9.1, 7.3, 6.2]}}}, "fastest_reaction_by_r²SCAN+rVV10_at_250_C": {"equation": "Mo(NMe₂)₄ → C₈H₂₃MoN₄* + H*, by C–H scission, on the face's metal atoms", "doubts": ["Some of these results are doubtful; see the notes after them."], "sort": "scission of one of its C–H bonds on the face's metal atoms", "lengths_at_its_top_Å": {"C–H, parting": 1.37}, "bader_charge_of_the_gas's_atoms_at_its_end_e": -1.11, "barrier_eV": {"r²SCAN+rVV10": 0.31, "rev-vdW-DF2": 0.07, "optB88-vdW": 0.16, "spread": "0.24 eV (77%)"}, "top_eV": {"r²SCAN+rVV10": -2.96, "rev-vdW-DF2": -2.44, "optB88-vdW": -2.67, "spread": "0.52 eV (18%)"}, "reaction_energy_eV": {"r²SCAN+rVV10": -3.65, "rev-vdW-DF2": -3.09, "optB88-vdW": -3.36, "spread": "0.56 eV (15%)"}, "vibrations": "calculated", "log10_prefactor_per_second_at_250_C": 11.7, "notes_on_the_results": {"doubts": ["By r²SCAN+rVV10 at 250 °C its H could return within a second, so its rate holds only if that H is carried off.", "On its path the molecule comes near its periodic image, so the values include that contact."]}}, "log10_rate_of_the_fastest_reaction_per_site_per_second": {"r²SCAN+rVV10": [4.2, 4.1, 4.1], "rev-vdW-DF2": [4.2, 4.1, 4.1], "optB88-vdW": [4.2, 4.1, 4.1], "spread": [0.0, 0.0, 0.0]}, "other_reactions": [{"equation": "Mo(NMe₂)₄ → Mo(NMe₂)₃* + NMe₂*", "doubts": ["Some of these results are doubtful; see the notes after them."], "r²SCAN+rVV10": {"top_eV": -2.33, "reaction_energy_eV": -3.15}, "notes_on_the_results": {"doubts": ["At 250 °C its product mostly falls back.", "One of its bonds parts where no saddle was located, so its saddle is that of another stage.", "On its path the molecule comes near its periodic image, so the values include that contact."]}}], "notes_on_the_results": {"doubts": ["The bound molecule comes within 2.9 Å of its periodic image, so its energy includes that contact."]}}, "SiO₂": {"cell": "1.45 nm², 101 atoms before the gas, 1×1 k-points and 540 eV", "whole_molecule": {"held_by": "2 hydrogen bonds between its N and the face's H", "shortest_distances_Å": {"its N to the face's H": 1.6}, "bader_charge_of_the_bound_molecule_e": 0.19, "binding_energy_eV": {"r²SCAN+rVV10": -1.38, "rev-vdW-DF2": -1.27, "optB88-vdW": -1.58, "HSE06-D3(BJ)": -1.42, "ωB97M-V": -1.3, "spread": "0.31 eV (22%)"}, "vibrations": "calculated", "desorption": {"log10_prefactor_per_second_at_250_C": 19.6, "log10_rate_constant_per_second": {"r²SCAN+rVV10": [4.1, 7.1, 9.1], "rev-vdW-DF2": [5.4, 8.1, 10.0], "optB88-vdW": [1.8, 5.2, 7.5], "HSE06-D3(BJ)": [3.7, 6.7, 8.8], "ωB97M-V": [5.1, 7.9, 9.8], "spread": [3.6, 2.9, 2.5]}}}, "fastest_reaction_by_r²SCAN+rVV10_at_250_C": {"equation": "O–H* + Mo(NMe₂)₄ → O–Mo(NMe₂)₃* + HNMe₂", "doubts": ["Some of these results are doubtful; see the notes after them."], "sort": "exchange of its NMe₂ with the face's O–H", "reaction_energy_with_the_by_product_in_the_gas_eV": {"r²SCAN+rVV10": -1.19, "rev-vdW-DF2": -1.06, "optB88-vdW": -1.35, "HSE06-D3(BJ)": -1.28, "ωB97M-V": -1.29, "spread": "0.29 eV (24%)"}, "desorption_barrier_of_the_by_product_eV": {"r²SCAN+rVV10": 0.58, "rev-vdW-DF2": 0.45, "optB88-vdW": 0.6, "HSE06-D3(BJ)": 0.39, "ωB97M-V": 0.6, "spread": "0.21 eV (36%)"}, "vibrations": "calculated", "notes_on_the_results": {"doubts": ["No barrier was found on the path to its product, so its rate is an upper limit."]}}, "log10_rate_of_the_fastest_reaction_per_site_per_second": {"r²SCAN+rVV10": [4.2, 4.1, 4.1], "rev-vdW-DF2": [4.2, 4.1, 4.1], "optB88-vdW": [4.2, 4.1, 4.1], "HSE06-D3(BJ)": [4.2, 4.1, 4.1], "ωB97M-V": [4.2, 4.1, 4.1], "spread": [0.0, 0.0, 0.0]}}}, "co_reactant_on_the_clean_surface": {"TiN(100)": {"cell": "1.16 nm², 104 atoms before the gas, 3×3 k-points and 510 eV", "whole_molecule": {"held_by": "no bond or hydrogen bond, going by distances", "shortest_distances_Å": {"its H to the face's Ti": 2.24}, "bader_charge_of_the_bound_molecule_e": -0.02, "binding_energy_eV": {"r²SCAN+rVV10": -0.18, "rev-vdW-DF2": -0.12, "optB88-vdW": -0.13, "spread": "0.06 eV (33%)"}, "vibrations": "calculated", "desorption": {"log10_rate_constant_per_second": {"r²SCAN+rVV10": ["at once", "at once", "at once"], "rev-vdW-DF2": ["at once", "at once", "at once"], "optB88-vdW": ["at once", "at once", "at once"]}}}, "fastest_reaction_by_r²SCAN+rVV10_at_250_C": {"equation": "H₂ → H* + H*, on the face's metal atoms", "doubts": ["Some of these results are doubtful; see the notes after them."], "sort": "scission of its H–H bond on the face's metal atoms", "lengths_at_its_top_Å": {"H–H, parting": 1.4}, "bader_charge_of_the_gas's_atoms_at_its_end_e": -1.01, "barrier_eV": {"r²SCAN+rVV10": 1.18, "rev-vdW-DF2": 1.27, "optB88-vdW": 1.26, "spread": "0.09 eV (8%)"}, "top_eV": {"r²SCAN+rVV10": 1.01, "rev-vdW-DF2": 1.16, "optB88-vdW": 1.13, "spread": "0.15 eV (15%)"}, "reaction_energy_eV": {"r²SCAN+rVV10": 0.34, "rev-vdW-DF2": 0.64, "optB88-vdW": 0.52, "spread": "0.30 eV (88%)"}, "vibrations": "calculated", "log10_prefactor_per_second_at_250_C": 12.2, "notes_on_the_results": {"doubts": ["By r²SCAN+rVV10 at 250 °C its H could return within a second, so its rate holds only if that H is carried off."]}}, "log10_rate_of_the_fastest_reaction_per_site_per_second": {"r²SCAN+rVV10": [-7.3, -5.1, -3.6], "rev-vdW-DF2": [-9.1, -6.6, -4.8], "optB88-vdW": [-8.8, -6.3, -4.6], "spread": [1.8, 1.5, 1.2]}, "other_reactions": [{"equation": "H₂ → H* + H*, with one H going to the face's N", "r²SCAN+rVV10": {"top_eV": 0.68, "reaction_energy_eV": 0.59}, "notes_on_the_results": {"doubts": ["At 250 °C its product mostly falls back."]}}]}}, "co_reactant_on_what_the_precursor_leaves_at_250_C": {"SiO₂": {"the_fragment": "It's the product of O–H* + Mo(NMe₂)₄ → O–Mo(NMe₂)₃* + HNMe₂. The fragment is taken as given. By r²SCAN+rVV10 at 250 °C and 10 Pa it forms at 10^4.1 s⁻¹ for each site. An atom that is called the face's may be the fragment's.", "cell": "1.45 nm², 128 atoms before the gas, 1×1 k-points and 540 eV", "doubts": ["Some of these results are doubtful; see the notes after them."], "whole_molecule": {"held_by": "2 bonds between its H and the face's Mo", "shortest_distances_Å": {"its H to the face's Mo": 1.76}, "its_most_stretched_bond": "H–H, by 23%", "bader_charge_of_the_bound_molecule_e": -0.16, "binding_energy_eV": {"r²SCAN+rVV10": -0.18, "rev-vdW-DF2": -0.11, "optB88-vdW": -0.09, "HSE06-D3(BJ)": 0.1, "ωB97M-V": 0.13, "spread": "0.31 eV (172%)"}, "vibrations": "calculated", "desorption": {"log10_rate_constant_per_second": {"r²SCAN+rVV10": ["at once", "at once", "at once"], "rev-vdW-DF2": ["at once", "at once", "at once"], "optB88-vdW": ["at once", "at once", "at once"], "HSE06-D3(BJ)": ["at once", "at once", "at once"], "ωB97M-V": ["at once", "at once", "at once"]}}}, "fastest_reaction_by_r²SCAN+rVV10_at_250_C": {"equation": "Mo(NMe₂)₃* + H₂ → MoH(NMe₂)₂* + HNMe₂", "sort": "transfer of its hydrogen to the fragment's NMe₂", "lengths_at_its_top_Å": {"H–H, parting": 1.09, "H–N, forming": 1.28, "Mo–H, forming": 1.83}, "barrier_eV": {"r²SCAN+rVV10": 1.02, "rev-vdW-DF2": 1.05, "optB88-vdW": 1.08, "HSE06-D3(BJ)": 0.81, "ωB97M-V": 0.79, "spread": "0.29 eV (28%)"}, "top_eV": {"r²SCAN+rVV10": 0.84, "rev-vdW-DF2": 0.93, "optB88-vdW": 0.99, "HSE06-D3(BJ)": 0.91, "ωB97M-V": 0.92, "spread": "0.15 eV (18%)"}, "reaction_energy_with_the_by_product_in_the_gas_eV": {"r²SCAN+rVV10": 0.84, "rev-vdW-DF2": 0.89, "optB88-vdW": 0.98, "HSE06-D3(BJ)": 0.77, "ωB97M-V": 0.74, "spread": "0.24 eV (29%)"}, "desorption_barrier_of_the_by_product_eV": {"r²SCAN+rVV10": 0.76, "rev-vdW-DF2": 0.66, "optB88-vdW": 0.7, "HSE06-D3(BJ)": 0.56, "ωB97M-V": 0.8, "spread": "0.24 eV (32%)"}, "vibrations": "calculated", "log10_prefactor_per_second_at_250_C": 13.8}, "log10_rate_of_the_fastest_reaction_per_site_per_second": {"r²SCAN+rVV10": [-6.8, -4.7, -3.3], "rev-vdW-DF2": [-8.0, -5.7, -4.2], "optB88-vdW": [-8.6, -6.2, -4.6], "HSE06-D3(BJ)": [-7.6, -5.4, -3.9], "ωB97M-V": [-7.8, -5.6, -4.1], "spread": [1.8, 1.5, 1.3]}, "notes_on_the_results": {"doubts": ["The bound molecule has a bond far longer than in the gas (H–H, by 23%), so it's only loosely called whole.", "D3's coefficients for Mo switch near these structures, by a step of about 0.09 eV for each such atom, so HSE06-D3(BJ)'s values are less sure."]}}}, "comparison": {"about": "These are calculated steps on ideal slabs, and no forecast of whether or where a film grows, even where the methods agree. A rule that we built on such steps called 22 of 50 published cases of selective deposition rightly (44%), where always saying “no selectivity” gets 25. What follows comes from the same states as the rates above. The precursor's uptake is how often an empty site gains it for at least a second. Where the bound molecule stays that long, every collision is assumed to count, less any that a calculated saddle before that state turns back. Otherwise it's the collisions times the chance of its likeliest reaction that leaves its central atom there. It has a range where a product can fall back or carry that atom off, or where the whole molecule, if it ignored its neighbours, would fill most sites but leaves within a second, as the further step that uses that state up takes a second or no time. Where r²SCAN+rVV10 has a by-product leave within that second, its calculated exit is the further step, and gives no range.", "log10_of_the_precursor's_uptake_on_TiN(100)_over_that_on_SiO₂": {"r²SCAN+rVV10": [0.0, 0.0, 0.0], "rev-vdW-DF2": [0.0, 0.0, 0.0], "optB88-vdW": [0.0, 0.0, 0.0], "spread": [0.0, 0.0, 0.0]}, "at_250_C": "By r²SCAN+rVV10, on TiN(100) the precursor binds by 3.3 eV and stays, and is assumed to be taken up at every collision, which is an upper limit, as any barrier on its way in is left out. On SiO₂ the precursor is taken up by reacting (O–H* + Mo(NMe₂)₄ → O–Mo(NMe₂)₃* + HNMe₂), at about 10^4 s⁻¹. On SiO₂ DFT didn't search for a barrier on the way to that path's start, so the rate may be too high. Its calculated uptake is within tenfold on the two by all 3 methods. It's over 1 s⁻¹ on both by all 3 methods."}, "run_times": {"about": "Measured hours of all the calculations that this pair draws on, most of which other records share. A card is a GPU.", "programs": ["dft", "dft", "PET-MAD-S 1.6.0", "simple-dftd3 1.7"], "r²SCAN+rVV10": {"core_hours": 666.67}, "rev-vdW-DF2": {"core_hours": 39.54}, "optB88-vdW": {"core_hours": 39.04}, "HSE06-D3(BJ)": {"core_hours": 20.15, "card_hours": 0.04}, "ωB97M-V": {"core_hours": 35.13, "card_hours": 0.09}, "searches, and other runs": {"core_hours": 226.08, "card_hours": 0.1}}}